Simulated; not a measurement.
{"formula": "MgV3O9", "space_group": "C2/c", "property": "dielectric response", "method": {"name": "PBEsol+U (U = 2.4 eV on V) perturbation theory, at 0 K", "program": "dft", "known_error": "In our tests of PBEsol on magnetic insulators, nearly all with a U, the electronic permittivity was typically 17% above the measured one (17 crystals, whose mean errors ran from 5 to 40%), and the static one typically 15% off, mostly too high, and at worst by about 43% (19, many measured at room temperature)."}, "notes": ["The remaining notes are on the crystal's structure and ground state.", "Where the moments lie on non-metals, the gap in r²SCAN can be far narrower than a hybrid functional's.", "r²SCAN can choose the wrong magnetic order, or give one to a crystal that really has none."], "caution": "The crystal's structure or ground state is in some doubt; see the notes after the results.", "structure": {"cell": {"a": 14.189, "b": 7.21, "c": 10.144, "beta": 127.15}, "sites": [["Mg", "4c", 0.25, 0.25, 0], ["V", "4e", 0, 0.4643, 0.25], ["V", "8f", 0.1231, 0.1031, 0.1823], ["O", "4a", 0, 0, 0], ["O", "8f", 0.0748, 0.3264, 0.2007], ["O", "8f", 0.0932, 0.3878, 0.9023], ["O", "8f", 0.1688, 0.0266, 0.8451], ["O", "8f", 0.2313, 0.131, 0.1689]], "relaxed_in": "r²SCAN", "starting_structure": "a calculated one from the Alexandria database"}, "values": {"static_permittivity": null, "electronic_permittivity": null, "ionic_permittivity": null, "refractive_index": null, "principal_refractive_indices": null, "birefringence": null, "reflectance_below_the_gap": null, "electronic_polarisability_Å3_per_formula_unit": null, "static_permittivity_tensor": null, "electronic_permittivity_tensor": null, "born_charges_e": null, "infrared_active_frequencies_cm-1": null, "permittivity_that_each_adds": null, "other_optical_frequencies_cm-1": null, "highest_polar_longitudinal_frequency_cm-1": null}, "ground_state": {"method": "r²SCAN", "program": "dft", "energy_above_hull_meV_per_atom": 131, "magnetic_order": "ferromagnetic", "kind_of_order_is_decided_in_this_method": false}, "notes_on_the_results": {"notes": ["No permittivity is given. In r²SCAN the gap is under 0.3 eV, so the crystal was relaxed again in PBEsol+U, with a U of 2.4 eV on V. These results are for that crystal, and the structure that is given is the one from which it began. The new cell is 2.3% larger. In PBEsol+U the crystal has no gap, so it screens a steady field completely.", "The remaining notes are on the crystal's structure and ground state.", "The magnetic order is undecided, since the lowest states are too close to rank with confidence."]}, "run_times": {"this_property": ["r²SCAN+U single point, 3 runs (26 atoms, spin-polarised): from 17 s (30 k-points) to 38 s (128 k-points) on 16 vCPUs (Intel Xeon), summing to 88 s.", "r²SCAN+U relaxation (26 atoms, 48 k-points, spin-polarised, 7 steps): 37 s on 16 vCPUs (Intel Xeon).", "PBEsol+U single point, 2 runs (26 atoms, spin-polarised): 10 s (30 k-points) and 31 s (240 k-points) on 16 vCPUs.", "PBEsol+U relaxation (26 atoms, 100 k-points, spin-polarised, 8 steps): 27 s on 16 vCPUs (AMD EPYC).", "PBEsol+U single point with band energies, 2 runs (26 atoms, 240 k-points, spin-polarised): 35 s (bands at 17 k-points) and 45 s (bands at 180 k-points) on 16 vCPUs.", "PBEsol+U single point with band energies (26 atoms, 240 k-points, bands at 23 k-points, spin-polarised): 4 s on one H100 GPU.", "Together these used 73 vCPU-minutes and 4 s of an H100."]}}